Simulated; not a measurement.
{"film": "amorphous In–Ga–Zn oxide (In:Ga:Zn = 3:1:1)", "defect": "one added H", "method": "Plane-wave PAW DFT in VASP 6.6.1, with the potentials In_d, Ga_d_GW, Zn, O and H, at 450 eV, in a periodic amorphous cell of about 72 metal atoms, made self-consistent at the one k-point (¼, ¼, ¼). Each run begins with a rough one in PBEsol, which in a charged cell gives a BRMIX warning, as it starts from neutral atoms. Every run is a single point at a structure that r²SCAN relaxed in our DFT code, in a cell that a learned potential had quenched. A defect's structure is a minimum from a search about one site. It needn't be the lowest there, nor its charge the stable one. The cell has one defect for about 100 O, and a uniform background cancels any charge. Its O are matched to the perfect film's by the least movement, which also names any vacant site, and a distance from the defect is from the nearest of that site and its H. r²SCAN and LAK are meta-GGAs, and HSE06 is a screened hybrid. A shift is a core electron's binding energy, as XPS sees it, less its element's mean in the perfect cell. An initial-state shift has no hole, and is that of the depth of r²SCAN's 1s level, for the metals too. A shift with the hole comes from the cost in total energy of taking an electron from one atom's O 1s, In 3d, Ga 2p or Zn 2p shell and out of the cell, while the valence electrons relax, without spin, and the atoms and the other core electrons are held. That cost less the 1s level's depth is set against its mean over eight O, or two atoms of that metal, drawn at random from the perfect cell, and the difference is added to the initial-state shift. A defect's cell is aligned with the perfect one on the levels of the half of the atoms that lie furthest from the defect. The atoms described are any hydroxyl's O, the nearest metal to any H on metal and, where electrons are trapped, the nearby metal or pair of metals whose spheres gain most s electrons in r²SCAN. Beside an H, those must also match the metals that hold the electrons in our DFT code. If that leaves no O or no metal, the most changed one is added, which is that within 4 Å whose 1s level the defect moves most, up or down. In, Ga and Zn count as bonded to O within 2.65, 2.35 and 2.5 Å, and to H within 2.45, 2.2 and 2.25, and H to O within 1.3.", "film's_making": "The film is modelled by 8 cubic, periodic and stoichiometric cells of 168 atoms, with no surface and no hydrogen of their own. A learned potential cooled each from a melt, at 10 K/ps from 1,900 to 700 K, at no pressure. r²SCAN relaxed the cells to zero pressure, though a cube keeps a shear stress of about 1 GPa, and aged them: it put a vacancy (neutral, and +2) or a proton at each O, or a hydride beside each metal atom, relaxed, undid that and relaxed again, and kept any form that was over 0.04 eV lower with no O–O or metal–metal bond. A wider search can still find lower ones. A sputtered or ALD film isn't made so, and its structure may differ.", "known_errors": "An initial-state shift can have the wrong sign beside a defect: in our first 450 or so defects, r²SCAN's hole added 0.4 to 1.0 eV at a hydroxyl, and took 0.3 to 1.0 eV from a metal with trapped electrons, 0.2 ± 0.1 from a hydride's metal and 0.1 ± 0.2 from an O beside a vacancy. Beside a charged defect that was alone, with no free carriers, the shifts would be roughly 0.2 eV higher for each positive charge and lower for each negative one, which can be 100% of them, and that isn't added. The few drawn atoms leave the zero of the shifts with a hole unsure by about 0.04 eV, or 8% of a shift of 0.5 eV. In five defects' cells, a cutoff of 600 eV or four k-points moved r²SCAN's shifts by at most 0.01 eV, or 2% of their mean size. Between gases, such shifts were within about 5% of those of PySCF with all electrons, though each metal had only two or three gases. No larger cell was tried, and no second code has repeated a film.", "lab_check": "Against hydroxyls' measured O 1s shifts in eight crystalline hydroxides and oxyhydroxides, r²SCAN's were 14% (0.16 eV) off on average, mostly too small, which passes our bar of 25%. LAK's and HSE06's were 12% off. In amorphous InGaZnO₄, ZnGa₂O₄ and ZnAl₂O₄, seven separations of O 1s from a metal's line, less the same in that metal's own oxide, were 92% (0.23 eV) off in r²SCAN, which misses that bar, though the sources themselves scatter by 0.1 to 0.3 eV. The shifts of metal–metal bonds in GaSe and InSe had the right sign and were 33% too small, but are too few for a test. No shift at a vacancy or a hydride was checked.", "series": "XPS shifts: added H atoms in amorphous In–Ga–Zn oxide (In:Ga:Zn = 3:1:1)", "cell": {"name": "cell 4, site 114", "atoms_with_no_defect": "In42 Ga14 Zn14 O98", "side_Å": 13.01, "film's_density_g/cm³": 6.27}, "charge": "−1", "hydrogen_is": "a hydroxyl", "atoms_within_4_Å_of_the_defect_or_described_below,_by_their_numbers_in_this_cell,_xyz_in_Å": "H 168: 0.00 0.00 0.00; O 81: -0.46 0.04 -0.86; O 121: 1.49 -0.42 1.33; In 5: 0.02 -1.98 -1.84; O 114: -1.61 -2.19 -0.50; In 18: 0.31 1.33 -2.45; In 10: 2.91 0.09 -0.16; O 127: 2.04 -1.76 -1.16; In 25: -2.84 -0.41 -0.79; O 95: -0.66 1.81 2.35; O 83: -0.28 2.83 -1.11; Zn 60: -1.58 2.67 0.31; In 33: 1.40 1.50 2.35; O 137: 2.21 1.57 -1.54; Zn 66: -1.76 -2.13 1.50; In 28: -2.19 0.29 2.37; O 157: -3.04 1.28 0.51; O 131: 0.16 -0.63 -3.41; Ga 43: 1.43 -1.64 2.74; O 71: -0.26 -2.41 2.78; O 106: 3.10 1.90 0.94; O 70: -2.76 0.35 -2.71; In 7: 1.68 3.51 -0.68", "about_this_form": ["Its H is bonded as at charge +1, and metals nearby trap the two further electrons. Except in Ga-rich films with no In, such forms nearly always lie over their site's form at +1 in HSE06, even with the Fermi level at the conduction edge.", "The film doesn't go back once this defect is undone, so its changes include a lasting rearrangement."], "atoms": [{"line": "O 1s of atom 81", "is": "a hydroxyl's O", "neighbours_(and_how_many_O_each_metal_has)": "In at 2.18 Å (6 O), In at 2.30 Å (6 O), In at 2.42 Å (5 O); H at 0.972 Å", "from_the_defect_Å": 0.97, "in_the_perfect_film": "Zn at 1.92 Å (4 O), In at 2.06 Å (5 O), In at 2.10 Å (5 O)", "moved_from_there_Å": 1.58, "initial-state_shift_in_r²SCAN_eV": 0.21, "of_which_the_change_from_the_perfect_film_eV": 0.51, "shift_with_the_hole_eV": {"r²SCAN": 0.85, "LAK": 0.98, "HSE06": 0.84}}, {"line": "In 3d of atom 28", "is": "a metal with a share of the trapped electrons", "neighbours": "O at 2.10, 2.16, 2.27 and 2.47 Å; nearest metal Zn at 2.61 Å", "from_the_defect_Å": 3.24, "in_the_perfect_film": "O at 2.06, 2.07, 2.12, 2.21 and 2.35 Å; nearest metal Zn at 3.06 Å", "moved_from_there_Å": 0.17, "s_electrons_gained_in_r²SCAN": 0.15, "initial-state_shift_in_r²SCAN_eV": 0.15, "of_which_the_change_from_the_perfect_film_eV": -0.14, "shift_with_the_hole_eV": {"r²SCAN": -0.43, "LAK": -0.46, "HSE06": -0.5}}], "other_atoms_within_4_Å": {"columns": "the atom (and its neighbours), its distance from the defect in Å, its initial-state shift in r²SCAN, and the change in that from the perfect film, in eV", "rows": ["O 121 (In2Ga) 2.05 0.24 0.28", "In 5 (6 O, was 5 O) 2.70 -0.03 0.35", "O 114 (In2GaZn, was In2Zn2) 2.77 -0.17 -0.07", "In 18 (6 O, was 5 O) 2.80 -0.49 -0.38", "In 10 (5 O) 2.92 0.32 0.19", "O 127 (In4) 2.93 0.36 0.21", "In 25 (5 O) 2.97 0.17 0.39", "O 95 (In3Zn) 3.04 -0.09 -0.06", "O 83 (In2Zn) 3.06 -0.75 -0.38", "Zn 60 (5 O) 3.12 -0.19 0.13", "In 33 (6 O) 3.12 0.27 0.03", "O 137 (In4) 3.12 0.07 0.05", "Zn 66 (3 O, was 4 O) 3.14 0.87 0.85", "O 157 (In2Zn2) 3.33 0.02 0.00", "O 131 (In3Zn) 3.47 -0.01 -0.38", "Ga 43 (5 O, was 4 O) 3.50 0.50 0.11", "O 71 (In2GaZn) 3.69 0.19 -0.11", "O 106 (In3Ga, was In4) 3.76 -0.51 -0.21", "O 70 (In3Zn) 3.89 -0.24 -0.03", "In 7 (5 O, was 6 O) 3.95 0.00 0.16"]}, "initial-state_shifts_in_r²SCAN_of_the_cell's_97_O_other_than_a_hydroxyl's": {"mean_change_from_the_perfect_film_of_the_11_within_4_Å_eV": -0.06, "greatest_eV": {"here": 0.88, "at_the_same_sites_in_the_perfect_film": 0.81}, "number_over_+0.8_eV": {"here": 1, "at_the_same_sites_in_the_perfect_film": 1}}, "rough_addition_to_the_shifts_beside_the_defect_if_it_were_alone,_with_no_background_or_free_carriers,_as_a_point_charge_in_the_film's_calculated_static_permittivity_eV": -0.19, "mean_seconds_for_one_hole_on_16_vCPUs,_with_the_last_two_starting_from_r²SCAN's_orbitals": {"the start in PBEsol": 222, "r²SCAN": 435, "LAK": 580, "HSE06": 2189}, "run_times": ["r²SCAN ground state, with core levels and field gradients, in VASP, 2 runs (168 to 169 atoms): 841 to 842 s each on 16 vCPUs (AMD EPYC).", "single points with a core hole in r²SCAN, then LAK, then HSE06, in VASP, 2 runs (169 atoms): 3,427 to 3,431 s each on 16 vCPUs (Intel Xeon).", "LAK ground state, with core levels and field gradients, in VASP (169 atoms): 1,083 s on 16 vCPUs (Intel Xeon).", "HSE06 ground state, with core levels and field gradients, in VASP (169 atoms): 3,531 s on 16 vCPUs (AMD EPYC)."]}